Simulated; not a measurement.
{"material": "P-6m2 TaN(10-10) on Im-3m Fe(100)", "family": "joints between two conductors", "design": {"substrate": "Fe", "film": "TaN P-6m2", "fit": 1}, "method": "One abrupt interface between two stoichiometric slabs in vacuum, at 0 K, with the film strained to the substrate. Indices are on the axes of each space group's standard setting. Each crystal was relaxed beforehand in r²SCAN+rVV10 in VASP. The learned potential PET-MAD ranked its faces and endings, and with D3 chose the arrangement, and but for magnetic metals and some other magnets set the film's thinning and inner displacements and each slab's far face, which DFT holds as they are. r²SCAN+rVV10 in our DFT code (PAW, 480 eV, dipole correction) relaxed up to 6 Å on each side of the interface, and the same atoms of each slab alone, for up to three pairs of endings. The values are those of the pair with the highest work of separation less the cost of its two cuts, which is the potential's less what the bare slabs gain in DFT.", "check_against_measurements": {"summary": "The works were compared with published values for 30 pairs. The 6 pairs of solid elements, whose values rest on estimated surface energies, were 0.27 J/m² off (root mean square), but the 24 of a metal on a carbide, nitride or boride, mostly measured as liquid drops and then raised by 28% (the median by which the solid metals' calculated surface energies exceed their liquids' measured surface tensions), were 1.3 J/m² too high on average, and their differences hardly beat predicting none (1.15 against 1.26 J/m²). The work functions of 41 faces, nearly all of elements, were 0.31 eV off, and 0.11 eV too low on average. Works between other compounds, and the distance, are unchecked. About a fifth of the library was added after this comparison: most of its magnets, ordered alloys and semimetals, every crystal of over 24 atoms, and those with Pr, Nd or a noble gas.", "properties": {"work of separation": {"bar": "missed, with an error in a change of 1.18 J/m², against a bar of 0.45 and 1.44 for predicting no change", "least_change_taken_as_resolved": "1.45 J/m²"}, "contact potential": {"bar": "missed, with an error in a change of 0.41 eV, against a bar of 0.30 and 0.82 for predicting no change", "least_change_taken_as_resolved": "0.45 eV"}}}, "warnings": ["Nothing tests how far the two crystals would react in time, or whether this interface could be grown. Other faces, endings or oxygen contents can give very different values."], "substrate": {"formula": "Fe", "space_group": "Im-3m", "lattice_lengths_A": [2.855, 2.855, 2.855], "face": "(100)", "cells_in_the_ending": 1, "outer_planes_before_relaxing": "Fe, Fe at 1.4 Å, Fe at 2.9 Å", "bare_work_function_eV": 3.84}, "film": {"formula": "TaN", "space_group": "P-6m2", "lattice_lengths_A": [2.931, 2.931, 2.881], "face": "(10-10)", "cells_in_the_ending": 1, "outer_planes_before_relaxing": "N, Ta at 0.8 Å, N at 2.5 Å", "on_the_relaxed_bare_face": "each element's outermost atom lies at a depth of 0.0 Å for N and 0.6 Å for Ta", "note": "The lattice lengths are the unstrained crystal's, and the bare levels the strained film's.", "bare_work_function_eV": 5.58}, "fit": "1 cell of TaN(10-10) on 1 of Fe(100), with [1-210] along [001], in 8.2 Å² and 19 atoms; the film is strained by −0.9% and −2.6% in the plane and +0.9% along its normal", "values": {"work_of_separation_J_per_m2": 2.75, "shortest_distance_across_A": 2.15, "contact_potential_eV": 1.75}, "standard_errors": {}, "definitions": {"work_of_separation_J_per_m2": "The energy to part the interface into two relaxed slabs, with the film still strained.", "shortest_distance_across_A": "The shortest distance between an atom of the substrate and one of the film.", "contact_potential_eV": "The film's work function less the substrate's, on the bare faces that join."}, "search": ["the learned potential PET-MAD, with D3's dispersion, relaxed 32 placings, and has a work of separation of 5.59 J/m² for this one", "TaN ends, before relaxing and in one cell of its face, in N, Ta at 0.8 Å, N at 2.5 Å", "the potential has no spin, and was given Cr in place of Fe", "in the search, ferromagnetic Fe kept its bulk's structure throughout"], "other_endings": [], "bonding": "shortest distance across 2.15 Å (N–Fe, the film's atom first); contacts within 1.17 times their covalent radii and 0.7 Å of both atoms' shortest: N–Fe 24.5 per nm² at 2.15 Å, Ta–Fe 24.5 per nm² at 2.77–2.78 Å", "structure": {"cell_A": [[2.855, 0.0, 0.0], [0.0, 2.855, 0.0], [0.0, 0.0, 38.4]], "symbols": "Fe Fe Fe Fe Fe Fe Fe Fe Fe Ta N Ta N Ta N Ta N Ta N", "substrate_atoms": 9, "positions_from_the_learned_potential_A": [[0.0, 0.0, 7.2], [1.43, 1.43, 8.63], [0.0, 0.0, 10.05], [1.43, 1.43, 11.48], [0.0, 0.0, 12.91], [1.43, 1.43, 14.34], [0.0, 0.0, 15.76], [1.43, 1.43, 17.19], [0.0, 0.0, 18.62], [1.42, 0.0, 31.2], [2.85, 1.43, 30.33], [2.85, 2.85, 28.64], [1.42, 1.43, 27.78], [1.43, 0.0, 26.09], [0.0, 1.43, 25.23], [0.0, 0.0, 23.53], [1.43, 1.43, 22.69], [1.43, 2.85, 20.95], [0.0, 1.43, 20.16]], "relaxed_positions_A": [[0.0, 0.0, 7.2], [1.43, 1.43, 8.63], [0.0, 0.0, 10.05], [1.43, 1.43, 11.48], [0.0, 0.0, 12.91], [1.43, 1.43, 14.31], [0.0, -0.0, 15.74], [1.43, 1.43, 17.13], [0.0, -0.0, 18.63], [1.43, -0.0, 31.26], [2.86, 1.43, 30.38], [2.85, 2.85, 28.69], [1.43, 1.42, 27.83], [1.43, -0.0, 26.14], [0.01, 1.43, 25.28], [0.0, -0.0, 23.58], [1.43, 1.43, 22.72], [1.43, 2.85, 21.01], [0.0, 1.43, 20.24]], "largest_force_eV_per_A": 0.077}, "run_times": ["structure search with the learned potential PET-MAD and D3 (19 atoms): 66 s on 16 vCPUs (AMD EPYC).", "r²SCAN+rVV10 relaxation of a slab in our DFT code, 3 runs (9 to 19 atoms): 24 to 111 s each on 16 vCPUs (AMD EPYC, Intel Xeon).", "r²SCAN+rVV10 single point of a slab in our DFT code, 3 runs (9 to 19 atoms): 10 to 134 s each on 16 vCPUs (AMD EPYC)."]}